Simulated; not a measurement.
{"formula": "Ag2CdO4", "space_group": "I4_1/a", "property": "self-trapping of a carrier as a small polaron", "of": {"carrier": "hole"}, "method": {"name": "r²SCAN supercell at one k-point, searched from several distortions in PBEsol, with the carrier's self-interaction avoided by taking its energy from an orbital of the distorted, neutral cell and its forces from a run with a twentieth of it", "program": "VASP 6.6.1, with our DFT code for the permittivities", "known_error": "In 34 cases in oxides and halides, of which only three were free holes, it agreed with measurement on whether a carrier traps itself."}, "notes": ["A starting distortion around a single atom was calculated for O, and for no other element.", "The remaining notes are on the crystal's structure and ground state.", "The gap of an oxide of Zn, Cd, In or tetravalent Sn in r²SCAN is often half the real one."], "values": {"trapping_energy_eV": 0.0}, "structure": {"origin_choice": 2, "cell": {"a": 5.874, "c": 10.033}, "sites": [["Ag", "8c", 0, 0, 0], ["Cd", "4b", 0, 0.25, 0.625], ["O", "16f", 0.1541, 0.0503, 0.8245]], "relaxed_in": "r²SCAN", "starting_structure": "a guess, made by putting other elements into another crystal's structure, and relaxing or resizing it with learned potentials"}, "ground_state": {"method": "r²SCAN", "program": "our DFT code", "energy_above_hull_meV_per_atom": 0, "magnetic_order": "none"}, "notes_on_the_results": {"notes": ["The supercell has 70 atoms, and its images lie 10.0 Å apart. In that cell, at one mean-value k-point, away from Γ, VASP relaxed three starting distortions with PBEsol, in which none bound the hole, and then the likeliest of them with r²SCAN. In r²SCAN, at that k-point, the undistorted cell's highest filled orbital is 69% on O, 23% on Ag and 8% on Cd, counting only what lies within spheres about the atoms.", "No self-trapped hole was found. From the likeliest starting structure it spread too far to count as localised in both functionals, even when the forces that it exerts on the atoms were artificially increased. So the trapping energy is given as 0. A large polaron, wider than the cell, isn't ruled out."]}, "run_times": {"this_property": ["Our DFT code, r²SCAN single point (14 atoms, 4×4×4 k-mesh): 5 s on 4 vCPUs (AMD EPYC).", "Our DFT code, r²SCAN DFPT Γ-point phonons, permittivity and Born charges with their ground state (14 atoms, 128 k-points, further k-points of its own for the field's response): 59 s on 16 vCPUs (AMD EPYC).", "pydefect, finite-size charge corrections, 2 runs: 4 s each on 4 vCPUs (Intel Xeon)."]}}